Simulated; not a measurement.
{"formula": "Fe3Ga", "space_group": "Fm-3m", "property": "relaxed structure and ground state", "method": {"name": "r²SCANh", "program": "dft", "in_general": "The crystal is relaxed with density functional theory in a plane-wave PAW code, using r²SCANh, a hybrid of r²SCAN with a tenth of exact exchange, with spin. DFT starts from a learned potential's guess (PET-MAD or PET-OMat) where that lies near the starting structure, and from the starting structure too where the guess goes far. A few collinear magnetic orders are tried wherever a moment survives, and the relaxation keeps the starting symmetry unless such an order lowers it. All this is at 0 K, for perfectly ordered crystals, without zero-point energy, spin–orbit coupling, a Hubbard U or long-range dispersion forces. Here r²SCAN relaxes each crystal first and searches its magnetic orders. r²SCANh then relaxes it again on a coarser k-mesh, and its energy is corrected to the usual mesh by the change that r²SCAN shows between the two. That leaves an error of about 2 meV per atom in an insulator, and up to 20 in a metal. Where both functionals give a crystal no moments and a gap of over 0.15 eV, and r²SCAN shows that the coarser mesh displaces its structure, that is corrected in the same way.", "caveats": ["In a magnetic alloy or element, r²SCANh has several states of the d orbitals, and one of lower symmetry may lie below this one. In our tests in HSE06 one did in four of eight such metals, by 0.04 to 0.21 eV per atom. Opposed spins can themselves lower the symmetry and reach such a state, so the difference between the two orders may be off by as much.", "Fe–Ga crystals of this composition are usually body-centred cubic, and only partly ordered. This is their fully ordered form, in Fm-3m, with the same cubic axes."]}, "notes": ["In a magnetic alloy or element, r²SCANh has several states of the d orbitals, and one of lower symmetry may lie below this one. In our tests in HSE06 one did in four of eight such metals, by 0.04 to 0.21 eV per atom. Opposed spins can themselves lower the symmetry and reach such a state, so the difference between the two orders may be off by as much.", "r²SCANh began from r²SCAN's result, and ran on a coarser k-mesh. Its energy is corrected to the usual mesh by the change that r²SCAN shows between the two, which in a metal leaves it uncertain by 5 to 20 meV per atom."], "values": {"volume_Å3_per_atom": 12.55, "density_g_per_cm3": 7.85, "formation_energy_eV_per_atom": -0.045, "band_gap_eV": 0.0, "magnetic_order": "ferromagnetic", "net_spin_moment_μB_per_formula_unit": 8.53, "largest_atomic_spin_moment_μB": 3.08}, "structure": {"cell": {"a": 5.856}, "sites": [["Fe", "4a", 0, 0, 0], ["Fe", "8c", 0.25, 0.25, 0.25], ["Ga", "4b", 0.5, 0.5, 0.5]], "relaxed_in": "r²SCANh", "starting_structure": "a calculated one from the Materials Project", "before_relaxation": {"space_group": "Fm-3m", "cell": {"a": 5.783}, "sites": [["Fe", "4a", 0, 0, 0], ["Fe", "8c", 0.25, 0.25, 0.25], ["Ga", "4b", 0.5, 0.5, 0.5]]}}, "notes_on_the_results": {"notes": ["Relaxed Fe₃Ga: space group Fm-3m, 4 atoms in the primitive cell, 12.55 Å³ per atom, 7.85 g/cm³", "Neighbours: Fe1 has 8 Fe at 2.54 Å and 6 Ga at 2.93 Å. Fe2 has 10 Fe (4 at 2.54 and 6 at 2.93 Å) and 4 Ga at 2.54 Å. Ga has 14 Fe (8 at 2.54 and 6 at 2.93 Å).", "Formation energy: −0.045 eV per atom, from ferromagnetic bcc Fe (space group Im-3m) and α-Ga (space group Cmce).", "Magnetism: ferromagnetic, with a net moment of 8.53 μB per formula unit (μ₀M = 1.981 T). The moments within atomic spheres, whose radii are about 0.4 of each atom's shortest bond and so grow with it, are Fe1 2.87, Fe2 3.08, Ga −0.08 μB. r²SCAN searched the magnetic orders from nine collinear starts, and its best with opposed spins was then relaxed in r²SCANh too. In r²SCANh that lies 84 meV per Fe above parallel spins, give or take 27 on these k-meshes. In r²SCAN itself, the best order with opposed spins lies 113 meV per Fe above parallel spins.", "r²SCAN had relaxed the crystal to 12.16 Å³ per atom.", "Band gap (r²SCANh): none, so it is a metal."]}, "run_times": {"this_calculation": ["r²SCAN single point, 15 runs: from 5 s (4 atoms, 9×9×9 k-mesh, light settings) to 29 s (8 atoms, 864 k-points, spin-polarised) on 4 vCPUs (Intel Xeon), summing to 3.1 min.", "r²SCAN single point, 2 runs (16 atoms, spin-polarised): 11 s (216 k-points, light settings) and 13 s (480 k-points) on 16 vCPUs.", "r²SCAN relaxation (4 atoms, 9×9×9 k-mesh, spin-polarised, 6 steps): 13 s on 4 vCPUs (Intel Xeon).", "r²SCAN relaxation, 5 runs (spin-polarised): from 11 s (4 atoms, 16×16×16 k-mesh, 4 steps) to 44 s (16 atoms, 210 k-points, 11 steps) on 16 vCPUs, summing to 1.7 min.", "r²SCANh single point, 4 runs (spin-polarised): from 50 s (4 atoms, 8×8×8 k-mesh) to 19 min (8 atoms, 256 k-points) on 16 vCPUs, summing to 23 min.", "r²SCANh relaxation, 2 runs (spin-polarised, 6 steps): 3.8 min (4 atoms, 8×8×8 k-mesh) and 16 min (8 atoms, 256 k-points) on 16 vCPUs (Intel Xeon).", "Together these used 12 vCPU-hours."]}}